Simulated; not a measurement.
{"series": "HfO2 with 2n Gd on cation sites and n anion vacancies, in a cell of 32 formula units, as a (111) film at 0% strain", "what_changes": "the number n", "about": "These values are gathered from the members' own records, and the series may have further members that aren't given here. A pair of members is compared in the methods that have both. The methods disagree on it if two put it in opposite orders, each by more than any stated margin, and it's otherwise too close to tell if one is within that margin. Signs are counted likewise. A percentage is null where the mean size is within the margin. Agreement between methods doesn't show that they're right.", "quantities": [{"quantity": "the monoclinic (P2₁/c) phase's energy over that of the polar phase in the film's named orientation, in meV per formula unit", "methods_and_checks": ["DFT, from structures that the learned potential PET-MAD proposed. Each semilocal functional has its own relaxations, and any other method is a single point on those of r²SCAN+rVV10. A film is a bulk cell, strained from its own composition's stress-free polar phase. This phase takes its lowest orientation on that plane in r²SCAN+rVV10, while the polar one that it's set against isn't turned. The other methods mostly keep that orientation, which needn't be their lowest. The nearest checks against measurements follow, for r²SCAN+rVV10. The tetragonal phase's energy over the monoclinic's at 0 K, against the heats of that change in hot HfO2 and ZrO2: 28% too high on 2 values (mark 30%); the change is 98% off. This missed our marks. Whether the dopants with which one lab found a high remanent polarisation (Y, La, Sr, Ba, Nd, Sm and Er) favour polar over monoclinic HfO2, at 6.25%, more than those with a low one (Al, Ga, In, Mg, Co and Ni): 42 of 42 pairs go the right way. This met our marks. The order within either group wasn't tested. Which way HfO2's phases move with more Y, Sr, Ba, Mg or Ce, against experiment: 5 of 6 go the right way. This met our marks. The wrong one is Mg's."], "members": [{"member": "n = 0 (Hf32O64)", "note": "Its own record lists a doubt. The cell that is listed as the monoclinic phase is strongly distorted, and lies 28% of the way to the tetragonal phase.", "r²SCAN": 24.4, "PBEsol": 35.7, "LDA": 58.4, "HSE06": 9.7}, {"member": "n = 1 (Hf30Gd2O63)", "note": "Its own record lists a doubt. The cell that is listed as the monoclinic phase is strongly distorted, and lies 36% of the way to the tetragonal phase.", "r²SCAN": 22.1, "PBEsol": 31.5, "LDA": 50.7, "HSE06": 7.5}, {"member": "n = 2 (Hf28Gd4O62)", "r²SCAN": 80.2, "PBEsol": 76.0, "LDA": 82.6, "HSE06": 97.4}]}, {"quantity": "the tetragonal (P4₂/nmc) phase's energy over that of the polar phase in the film's named orientation, in meV per formula unit", "methods_and_checks": ["DFT, from structures that the learned potential PET-MAD proposed. Each semilocal functional has its own relaxations, and any other method is a single point on those of r²SCAN+rVV10. A film is a bulk cell, strained from its own composition's stress-free polar phase. This phase takes its lowest orientation on that plane in r²SCAN+rVV10, while the polar one that it's set against isn't turned. The other methods mostly keep that orientation, which needn't be their lowest. The nearest checks against measurements follow, for r²SCAN+rVV10. The tetragonal phase's energy over the monoclinic's at 0 K, against the heats of that change in hot HfO2 and ZrO2: 28% too high on 2 values (mark 30%); the change is 98% off. This missed our marks. Whether the dopants with which one lab found a high remanent polarisation (Y, La, Sr, Ba, Nd, Sm and Er) favour polar over monoclinic HfO2, at 6.25%, more than those with a low one (Al, Ga, In, Mg, Co and Ni): 42 of 42 pairs go the right way. This met our marks. The order within either group wasn't tested. Which way HfO2's phases move with more Y, Sr, Ba, Mg or Ce, against experiment: 5 of 6 go the right way. This met our marks. The wrong one is Mg's."], "members": [{"member": "n = 0 (Hf32O64)", "r²SCAN+rVV10": 81.8, "r²SCAN": 83.0, "PBEsol": 75.9, "LDA": 69.6, "HSE06": 77.7}, {"member": "n = 1 (Hf30Gd2O63)", "note": "Its own record lists a doubt. The cell that is listed as tetragonal is so only on average. It has distorted with the cell's own period, and only 50% of the Hf and Zr that could have eight bonds keep them. An undistorted tetragonal phase would lie higher.", "r²SCAN+rVV10": 38.8, "r²SCAN": 38.4, "PBEsol": 34.3, "LDA": 27.2, "HSE06": 35.2}, {"member": "n = 2 (Hf28Gd4O62)", "note": "Its own record lists a doubt. The cell that is listed as tetragonal is so only on average. It has distorted with the cell's own period, and only 57% of the Hf and Zr that could have eight bonds keep them. An undistorted tetragonal phase would lie higher.", "r²SCAN": -3.2, "PBEsol": -9.5, "LDA": -21.8, "HSE06": -8.0}]}, {"quantity": "the best-oriented polar phase's energy over that of the polar phase in the film's named orientation, in meV per formula unit", "methods_and_checks": ["DFT, from structures that the learned potential PET-MAD proposed. Each semilocal functional has its own relaxations, and any other method is a single point on those of r²SCAN+rVV10. A film is a bulk cell, strained from its own composition's stress-free polar phase. This phase takes its lowest orientation on that plane in r²SCAN+rVV10, while the polar one that it's set against isn't turned. The other methods mostly keep that orientation, which needn't be their lowest. The nearest checks against measurements follow, for r²SCAN+rVV10. The tetragonal phase's energy over the monoclinic's at 0 K, against the heats of that change in hot HfO2 and ZrO2: 28% too high on 2 values (mark 30%); the change is 98% off. This missed our marks. Whether the dopants with which one lab found a high remanent polarisation (Y, La, Sr, Ba, Nd, Sm and Er) favour polar over monoclinic HfO2, at 6.25%, more than those with a low one (Al, Ga, In, Mg, Co and Ni): 42 of 42 pairs go the right way. This met our marks. The order within either group wasn't tested. Which way HfO2's phases move with more Y, Sr, Ba, Mg or Ce, against experiment: 5 of 6 go the right way. This met our marks. The wrong one is Mg's."], "members": [{"member": "n = 0 (Hf32O64)", "r²SCAN+rVV10": 0.0, "r²SCAN": 0.0, "PBEsol": 0.0, "LDA": 0.0, "HSE06": 0.0}, {"member": "n = 1 (Hf30Gd2O63)", "r²SCAN+rVV10": 0.0, "r²SCAN": 0.0, "PBEsol": 0.0, "LDA": 0.0, "HSE06": 0.0}, {"member": "n = 2 (Hf28Gd4O62)", "r²SCAN+rVV10": 0.0, "r²SCAN": 0.0, "PBEsol": 0.0, "LDA": 0.0, "HSE06": 0.0}], "agreement": {"margin": 2.0, "all methods": {"on_each_member's_sign": {"agree": 0, "disagree": 0, "too_close_to_tell": 3}, "on_each_pair's_order": {"agree": 0, "disagree": 0, "too_close_to_tell": 3}}, "r²SCAN against r²SCAN+rVV10": {"on_each_member's_sign": {"agree": 0, "disagree": 0, "too_close_to_tell": 3}, "on_each_pair's_order": {"agree": 0, "disagree": 0, "too_close_to_tell": 3}, "mean_difference": 0.0, "mean_absolute_difference_as_percent_of_the_mean_size": null, "mean_absolute_difference_in_changes_between_members_as_percent_of_their_mean_size": null}, "PBEsol against r²SCAN+rVV10": {"on_each_member's_sign": {"agree": 0, "disagree": 0, "too_close_to_tell": 3}, "on_each_pair's_order": {"agree": 0, "disagree": 0, "too_close_to_tell": 3}, "mean_difference": 0.0, "mean_absolute_difference_as_percent_of_the_mean_size": null, "mean_absolute_difference_in_changes_between_members_as_percent_of_their_mean_size": null}, "LDA against r²SCAN+rVV10": {"on_each_member's_sign": {"agree": 0, "disagree": 0, "too_close_to_tell": 3}, "on_each_pair's_order": {"agree": 0, "disagree": 0, "too_close_to_tell": 3}, "mean_difference": 0.0, "mean_absolute_difference_as_percent_of_the_mean_size": null, "mean_absolute_difference_in_changes_between_members_as_percent_of_their_mean_size": null}, "HSE06 against r²SCAN+rVV10": {"on_each_member's_sign": {"agree": 0, "disagree": 0, "too_close_to_tell": 3}, "on_each_pair's_order": {"agree": 0, "disagree": 0, "too_close_to_tell": 3}, "mean_difference": 0.0, "mean_absolute_difference_as_percent_of_the_mean_size": null, "mean_absolute_difference_in_changes_between_members_as_percent_of_their_mean_size": null}}}, {"quantity": "the polar phase's gap, in eV", "methods_and_checks": ["DFT, from structures that the learned potential PET-MAD proposed. Each semilocal functional has its own relaxations, and any other method is a single point on those of r²SCAN+rVV10. A film is a bulk cell, strained from its own composition's stress-free polar phase. The gap counts a defect's level. The nearest checks against measurements follow. The HSE06 gap, against a film of Hf0.5Zr0.5O2: 6% too high on 1 value (mark 10%). This met our marks."], "members": [{"member": "n = 0 (Hf32O64)", "r²SCAN+rVV10": 4.98, "r²SCAN": 4.98, "PBEsol": 4.38, "LDA": 4.37, "HSE06": 6.14}, {"member": "n = 1 (Hf30Gd2O63)", "r²SCAN+rVV10": 3.8, "r²SCAN": 3.88, "PBEsol": 3.4, "LDA": 3.36, "HSE06": 4.91}, {"member": "n = 2 (Hf28Gd4O62)", "r²SCAN+rVV10": 4.23, "r²SCAN": 4.29, "PBEsol": 3.8, "LDA": 3.8, "HSE06": 5.38}], "agreement": {"margin": 0.03, "all methods": {"on_each_member's_sign": {"agree": 3, "disagree": 0}, "on_each_pair's_order": {"agree": 3, "disagree": 0}}, "r²SCAN against r²SCAN+rVV10": {"on_each_member's_sign": {"agree": 3, "disagree": 0}, "on_each_pair's_order": {"agree": 3, "disagree": 0}, "mean_difference": 0.0467, "mean_absolute_difference_as_percent_of_the_mean_size": 1.1, "mean_absolute_difference_in_changes_between_members_as_percent_of_their_mean_size": 6.8}, "PBEsol against r²SCAN+rVV10": {"on_each_member's_sign": {"agree": 3, "disagree": 0}, "on_each_pair's_order": {"agree": 3, "disagree": 0}, "mean_difference": -0.477, "mean_absolute_difference_as_percent_of_the_mean_size": 11.0, "mean_absolute_difference_in_changes_between_members_as_percent_of_their_mean_size": 16.9}, "LDA against r²SCAN+rVV10": {"on_each_member's_sign": {"agree": 3, "disagree": 0}, "on_each_pair's_order": {"agree": 3, "disagree": 0}, "mean_difference": -0.493, "mean_absolute_difference_as_percent_of_the_mean_size": 11.4, "mean_absolute_difference_in_changes_between_members_as_percent_of_their_mean_size": 15.3}, "HSE06 against r²SCAN+rVV10": {"on_each_member's_sign": {"agree": 3, "disagree": 0}, "on_each_pair's_order": {"agree": 3, "disagree": 0}, "mean_difference": 1.14, "mean_absolute_difference_as_percent_of_the_mean_size": 26.3, "mean_absolute_difference_in_changes_between_members_as_percent_of_their_mean_size": 4.2}}}, {"quantity": "the barrier to uniform reversal by the tetragonal structure, in meV per formula unit", "methods_and_checks": ["DFT, from structures that the learned potential PET-MAD proposed. Each semilocal functional has its own relaxations, and any other method is a single point on those of r²SCAN+rVV10. A film is a bulk cell, strained from its own composition's stress-free polar phase. A barrier is its top over the starting state, so it leaves out the larger climb from any lower structure on the way. Barriers have no measured values. The nearest checks against measurements follow, for r²SCAN+rVV10. The steepest slope of a uniform reversal's energy against its polarisation, on the route where it's least, against the coercive fields along c of (111) HfO2 films with Ce, Y or Zr: 7.7 times as large on 5 values (mark 50%). This missed our marks. Films switch by nuclei and moving walls."], "members": [{"member": "n = 0 (Hf32O64)", "r²SCAN+rVV10": 86.2, "r²SCAN": 85.0, "PBEsol": 80.4, "LDA": 79.7, "HSE06": 81.0}, {"member": "n = 1 (Hf30Gd2O63)", "r²SCAN+rVV10": 59.3, "r²SCAN": 58.1, "PBEsol": 55.2, "LDA": 54.9, "HSE06": 53.6}, {"member": "n = 2 (Hf28Gd4O62)", "note": "Its own record lists a doubt. In LDA, the reversed state of the route by the tetragonal structure relaxed to a structure nearer to the tetragonal phase.", "r²SCAN+rVV10": 45.1, "r²SCAN": 46.3, "PBEsol": 40.9, "HSE06": 42.7}], "agreement": {"margin": 2.0, "all methods": {"on_each_member's_sign": {"agree": 3, "disagree": 0}, "on_each_pair's_order": {"agree": 3, "disagree": 0}}, "r²SCAN against r²SCAN+rVV10": {"on_each_member's_sign": {"agree": 3, "disagree": 0}, "on_each_pair's_order": {"agree": 3, "disagree": 0}, "mean_difference": -0.4, "mean_absolute_difference_as_percent_of_the_mean_size": 1.9, "mean_absolute_difference_in_changes_between_members_as_percent_of_their_mean_size": 5.8}, "PBEsol against r²SCAN+rVV10": {"on_each_member's_sign": {"agree": 3, "disagree": 0}, "on_each_pair's_order": {"agree": 3, "disagree": 0}, "mean_difference": -4.7, "mean_absolute_difference_as_percent_of_the_mean_size": 7.4, "mean_absolute_difference_in_changes_between_members_as_percent_of_their_mean_size": 4.1}, "HSE06 against r²SCAN+rVV10": {"on_each_member's_sign": {"agree": 3, "disagree": 0}, "on_each_pair's_order": {"agree": 3, "disagree": 0}, "mean_difference": -4.43, "mean_absolute_difference_as_percent_of_the_mean_size": 7.0, "mean_absolute_difference_in_changes_between_members_as_percent_of_their_mean_size": 8.0}, "LDA against r²SCAN+rVV10": {"on_each_member's_sign": {"agree": 2, "disagree": 0}, "on_each_pair's_order": {"agree": 1, "disagree": 0}, "mean_difference": -5.45, "mean_absolute_difference_as_percent_of_the_mean_size": 7.5, "mean_absolute_difference_in_changes_between_members_as_percent_of_their_mean_size": 7.8}}}, {"quantity": "the barrier to uniform reversal across the cation planes, in meV per formula unit", "methods_and_checks": ["DFT, from structures that the learned potential PET-MAD proposed. Each semilocal functional has its own relaxations, and any other method is a single point on those of r²SCAN+rVV10. A film is a bulk cell, strained from its own composition's stress-free polar phase. A barrier is its top over the starting state, so it leaves out the larger climb from any lower structure on the way. Barriers have no measured values. The nearest checks against measurements follow, for r²SCAN+rVV10. The steepest slope of a uniform reversal's energy against its polarisation, on the route where it's least, against the coercive fields along c of (111) HfO2 films with Ce, Y or Zr: 7.7 times as large on 5 values (mark 50%). This missed our marks. Films switch by nuclei and moving walls."], "members": [{"member": "n = 0 (Hf32O64)", "r²SCAN+rVV10": 171.1, "r²SCAN": 184.4, "PBEsol": 173.4, "LDA": 171.7, "HSE06": 200.3}, {"member": "n = 1 (Hf30Gd2O63)", "r²SCAN+rVV10": 160.5, "r²SCAN": 171.5, "PBEsol": 160.6, "LDA": 159.4, "HSE06": 185.8}, {"member": "n = 2 (Hf28Gd4O62)", "r²SCAN+rVV10": 180.8, "r²SCAN": 189.7, "PBEsol": 176.8, "LDA": 177.6, "HSE06": 203.9}], "agreement": {"margin": 2.0, "all methods": {"on_each_member's_sign": {"agree": 3, "disagree": 0}, "on_each_pair's_order": {"agree": 3, "disagree": 0}}, "r²SCAN against r²SCAN+rVV10": {"on_each_member's_sign": {"agree": 3, "disagree": 0}, "on_each_pair's_order": {"agree": 3, "disagree": 0}, "mean_difference": 11.1, "mean_absolute_difference_as_percent_of_the_mean_size": 6.5, "mean_absolute_difference_in_changes_between_members_as_percent_of_their_mean_size": 21.7}, "PBEsol against r²SCAN+rVV10": {"on_each_member's_sign": {"agree": 3, "disagree": 0}, "on_each_pair's_order": {"agree": 3, "disagree": 0}, "mean_difference": -0.533, "mean_absolute_difference_as_percent_of_the_mean_size": 1.2, "mean_absolute_difference_in_changes_between_members_as_percent_of_their_mean_size": 31.0}, "LDA against r²SCAN+rVV10": {"on_each_member's_sign": {"agree": 3, "disagree": 0}, "on_each_pair's_order": {"agree": 3, "disagree": 0}, "mean_difference": -1.23, "mean_absolute_difference_as_percent_of_the_mean_size": 1.0, "mean_absolute_difference_in_changes_between_members_as_percent_of_their_mean_size": 18.7}, "HSE06 against r²SCAN+rVV10": {"on_each_member's_sign": {"agree": 3, "disagree": 0}, "on_each_pair's_order": {"agree": 3, "disagree": 0}, "mean_difference": 25.9, "mean_absolute_difference_as_percent_of_the_mean_size": 15.1, "mean_absolute_difference_in_changes_between_members_as_percent_of_their_mean_size": 30.0}}}, {"quantity": "the barrier on the lowest free path found, in meV per formula unit", "methods_and_checks": ["DFT, from structures that the learned potential PET-MAD proposed. Each semilocal functional has its own relaxations, and any other method is a single point on those of r²SCAN+rVV10. A film is a bulk cell, strained from its own composition's stress-free polar phase. A barrier is its top over the starting state, so it leaves out the larger climb from any lower structure on the way. On a free path the rows of atoms needn't reverse in step, so its barrier depends on the cell's size. The main method is r²SCAN+rVV10. The other methods have only the saddle that is highest in the main one. Barriers have no measured values. The nearest checks against measurements follow, for r²SCAN+rVV10. The steepest slope of a uniform reversal's energy against its polarisation, on the route where it's least, against the coercive fields along c of (111) HfO2 films with Ce, Y or Zr: 7.7 times as large on 5 values (mark 50%). This missed our marks. Films switch by nuclei and moving walls."], "members": [{"member": "n = 0 (Hf32O64)", "r²SCAN+rVV10": 62.4, "r²SCAN": 66.7, "PBEsol": 61.2, "LDA": 61.1}, {"member": "n = 1 (Hf30Gd2O63)", "r²SCAN+rVV10": 48.3, "r²SCAN": 47.0, "PBEsol": 44.4, "LDA": 42.8, "HSE06": 44.3}, {"member": "n = 2 (Hf28Gd4O62)", "note": "Its own record lists a doubt. In LDA no saddle was found near the free path's top, so it has no value there.", "r²SCAN+rVV10": 41.0, "r²SCAN": 41.3, "PBEsol": 37.4, "HSE06": 39.3}]}, {"quantity": "the polarisation that reverses by the tetragonal structure, in μC/cm²", "methods_and_checks": ["DFT, from structures that the learned potential PET-MAD proposed. Each semilocal functional has its own relaxations, and any other method is a single point on those of r²SCAN+rVV10. A film is a bulk cell, strained from its own composition's stress-free polar phase. The nearest checks against measurements follow, for r²SCAN+rVV10. The polarisation by the tetragonal route, against spontaneous ones inferred from Y-doped HfO2 films: 12% off on 3 values (mark 20%). This met our marks. That polarisation, against √3 times the remanent one of (111) HfO2 films with Ce, Y or Zr: 2.1 times as large on 5 values (mark 20%); the changes are 46% off; 2 of 2 go the right way. This missed our marks. A remanent value counts only the part of a film that is polar and switches."], "members": [{"member": "n = 0 (Hf32O64)", "r²SCAN+rVV10": 53.9, "r²SCAN": 52.1, "PBEsol": 54.4, "LDA": 56.8}, {"member": "n = 1 (Hf30Gd2O63)", "r²SCAN+rVV10": 49.1, "r²SCAN": 47.3, "PBEsol": 49.4, "LDA": 51.6}, {"member": "n = 2 (Hf28Gd4O62)", "note": "Its own record lists a doubt. In LDA, the reversed state of the route by the tetragonal structure relaxed to a structure nearer to the tetragonal phase.", "r²SCAN+rVV10": 37.1, "r²SCAN": 36.2, "PBEsol": 37.5}], "agreement": {"margin": 0.3, "all methods": {"on_each_member's_sign": {"agree": 3, "disagree": 0}, "on_each_pair's_order": {"agree": 3, "disagree": 0}}, "r²SCAN against r²SCAN+rVV10": {"on_each_member's_sign": {"agree": 3, "disagree": 0}, "on_each_pair's_order": {"agree": 3, "disagree": 0}, "mean_difference": -1.5, "mean_absolute_difference_as_percent_of_the_mean_size": 3.2, "mean_absolute_difference_in_changes_between_members_as_percent_of_their_mean_size": 5.4}, "PBEsol against r²SCAN+rVV10": {"on_each_member's_sign": {"agree": 3, "disagree": 0}, "on_each_pair's_order": {"agree": 3, "disagree": 0}, "mean_difference": 0.4, "mean_absolute_difference_as_percent_of_the_mean_size": 0.9, "mean_absolute_difference_in_changes_between_members_as_percent_of_their_mean_size": 1.2}, "LDA against r²SCAN+rVV10": {"on_each_member's_sign": {"agree": 2, "disagree": 0}, "on_each_pair's_order": {"agree": 1, "disagree": 0}, "mean_difference": 2.7, "mean_absolute_difference_as_percent_of_the_mean_size": 5.2, "mean_absolute_difference_in_changes_between_members_as_percent_of_their_mean_size": 8.3}}}, {"quantity": "the polarisation that reverses across the cation planes, in μC/cm²", "methods_and_checks": ["DFT, from structures that the learned potential PET-MAD proposed. Each semilocal functional has its own relaxations, and any other method is a single point on those of r²SCAN+rVV10. A film is a bulk cell, strained from its own composition's stress-free polar phase. The nearest checks against measurements follow, for r²SCAN+rVV10. The polarisation by the tetragonal route, against spontaneous ones inferred from Y-doped HfO2 films: 12% off on 3 values (mark 20%). This met our marks. That polarisation, against √3 times the remanent one of (111) HfO2 films with Ce, Y or Zr: 2.1 times as large on 5 values (mark 20%); the changes are 46% off; 2 of 2 go the right way. This missed our marks. A remanent value counts only the part of a film that is polar and switches."], "members": [{"member": "n = 0 (Hf32O64)", "r²SCAN+rVV10": 68.1, "r²SCAN": 69.3, "PBEsol": 67.7, "LDA": 67.4}, {"member": "n = 1 (Hf30Gd2O63)", "r²SCAN+rVV10": 66.9, "r²SCAN": 68.2, "PBEsol": 66.9, "LDA": 66.8}, {"member": "n = 2 (Hf28Gd4O62)", "r²SCAN+rVV10": 69.4, "r²SCAN": 70.0, "PBEsol": 69.4, "LDA": 70.4}], "agreement": {"margin": 0.3, "all methods": {"on_each_member's_sign": {"agree": 3, "disagree": 0}, "on_each_pair's_order": {"agree": 3, "disagree": 0}}, "r²SCAN against r²SCAN+rVV10": {"on_each_member's_sign": {"agree": 3, "disagree": 0}, "on_each_pair's_order": {"agree": 3, "disagree": 0}, "mean_difference": 1.03, "mean_absolute_difference_as_percent_of_the_mean_size": 1.5, "mean_absolute_difference_in_changes_between_members_as_percent_of_their_mean_size": 28.0}, "PBEsol against r²SCAN+rVV10": {"on_each_member's_sign": {"agree": 3, "disagree": 0}, "on_each_pair's_order": {"agree": 3, "disagree": 0}, "mean_difference": -0.133, "mean_absolute_difference_as_percent_of_the_mean_size": 0.2, "mean_absolute_difference_in_changes_between_members_as_percent_of_their_mean_size": 16.0}, "LDA against r²SCAN+rVV10": {"on_each_member's_sign": {"agree": 3, "disagree": 0}, "on_each_pair's_order": {"agree": 3, "disagree": 0}, "mean_difference": 0.0667, "mean_absolute_difference_as_percent_of_the_mean_size": 0.9, "mean_absolute_difference_in_changes_between_members_as_percent_of_their_mean_size": 68.0}}}]}